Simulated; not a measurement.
{"formula": "Ag2NiGaF8", "space_group": "P2/m", "property": "magnetic ground state among collinear orders", "method": {"name": "r²SCAN+U (U = 2.4 eV on Ni)", "program": "dft", "known_error": "On oxides and halides with a U in our tests, it told rightly whether a magnet has a net moment or is an antiferromagnet in 158 of 184, missed measured ordered moments by 0.3 μB on average, and gave an order to 10 of 11 that really have none. Its competing phases and elements may have used one too. Put on one zero, their energies agreed within 0.13 meV per atom in nine of ten, but about one magnetic run in fifty ended in another state."}, "notes": ["The moments are spins alone, and a site's is that within a sphere whose radius is about 0.4 of its atom's shortest bond.", "A label such as F1 counts that element's sites, in the structure's order."], "caution": "Some of these results are doubtful; see the notes after them.", "structure": {"cell": {"a": 5.093, "b": 6.25, "c": 5.068, "beta": 94.18}, "sites": [["Ag", "2i", 0, 0.2571, 0], ["Ni", "1g", 0.5, 0, 0.5], ["Ga", "1h", 0.5, 0.5, 0.5], ["F", "2m", 0.1861, 0, 0.2472], ["F", "2n", 0.1875, 0.5, 0.2772], ["F", "4o", 0.3668, 0.2668, 0.6953]], "relaxed_in": "r²SCAN+U (U = 2.4 eV on Ni)", "starting_structure": "a calculated one from the Alexandria database"}, "values": {"magnetic_order": "ferromagnetic", "kind_of_order_is_decided_in_this_method": true, "net_moment_μB_per_formula_unit": 3.0, "magnetisation_T": 0.22, "site_moments_μB": {"Ag": 0.32, "Ni": 1.76, "F1": 0.13, "F2": 0.06}, "list_of_orders": [{"order": "parallel spins", "energy_meV_per_magnetic_atom": 0}, {"order": "spins opposed in none of the Ni–Ni pairs at 5.07 Å, none at 5.09 Å and all at 6.25 Å", "energy_meV_per_magnetic_atom": 1.4}, {"order": "spins opposed in all of the Ni–Ni pairs at 5.07 Å, all at 5.09 Å and none at 6.25 Å", "energy_meV_per_magnetic_atom": 1.6}, {"order": "spins opposed in half of the Ni–Ni pairs at 5.07 Å, half at 5.09 Å and all at 6.25 Å", "energy_meV_per_magnetic_atom": 1.6}]}, "ground_state": {"method": "r²SCAN+U", "program": "dft", "energy_above_hull_meV_per_atom": 55}, "notes_on_the_results": {"notes": ["By their coarse meshes of k-points, the list's energies can be several meV off.", "This is the lowest state found from 11 collinear starts. The list's distances and energies, per Ni, are from rougher runs with fewer k-points, on the structure relaxed from parallel spins. With the full k-points, and relaxed only where that promised a gain, the best other state lies 1.4 meV per Ni higher. The list leaves out further states, from +1.9 up.", "The electrons with a U may settle in several states, and this is the lowest that a search found in this cell.", "The crystal has moments on Ag, which has no U, and in our tests on such compounds so narrow a gap in r²SCAN+U was typically a seventh of HSE06's."]}}